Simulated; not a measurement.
{"formula": "ScMg3", "space_group": "Fm-3m", "property": "relaxed structure and formation energy", "method": {"name": "r²SCAN", "program": "dft", "known_error": "On alloys and other crystals with few anions or none in our tests, it missed measured formation enthalpies by 0.05 eV per atom and volumes by 1.5% on average. Its competing phases and elements may have used one too. Put on one zero, their energies agreed within 0.13 meV per atom in nine of ten, but about one magnetic run in fifty ended in another state."}, "notes": ["A learned potential took the relaxation's first steps, and DFT finished it. No distortion of lower symmetry was looked for, except any that an order of spins or orbitals brings, so the crystal may be unstable against one.", "The hull is built from a list of measured and predicted phases of these elements, in the same method. Most of those were relaxed by a learned potential and then loosely by DFT, which in a few left the potential's cell as it was.", "In our tests the cohesive energies of 22 transition metals missed by 0.4 eV per atom on average, and a compound carries its elements' errors in proportion.", "The states at the Fermi level are averaged over about 0.1 eV.", "A label such as Mg1 counts that element's sites, in the structure's order.", "The formation energy is relative to hcp Sc (ferromagnetic in r²SCAN, unlike the real metal; the moments lower that metal by about 40 meV per Sc atom) and hcp Mg."], "values": {"formation_energy_eV_per_atom": -0.033, "energy_above_hull_meV_per_atom": 0, "cohesive_energy_eV_per_atom": 2.32, "band_gap_eV": 0.0, "states_at_fermi_level_per_eV_per_atom": 0.52, "unenhanced_sommerfeld_coefficient_mJ_per_K2_per_mol_of_atoms": 1.23, "density_g_per_cm3": 2.18, "volume_Å3_per_atom": 22.44, "magnetic_order": "none", "dimensions_of_bonding": 3, "is_polar": false, "nearest_neighbours_Å": {"Mg–Mg": 3.08, "Sc–Mg": 3.08}, "neighbours": {"Sc": "14 Mg (8 at 3.08 and 6 at 3.55 Å)", "Mg1": "8 Mg at 3.08 Å and 6 Sc at 3.55 Å", "Mg2": "4 Sc at 3.08 Å and 10 Mg (4 at 3.08 and 6 at 3.55 Å)"}, "lowest_mixture_of_other_formulas": [{"formula": "Sc3Mg5", "space_group": "Cmmm", "share_of_atoms": 0.5, "formation_energy_eV_per_atom": -0.033, "structure_is_from": "Alexandria"}, {"formula": "ScMg7", "space_group": "I4/mmm", "share_of_atoms": 0.5, "formation_energy_eV_per_atom": -0.017, "structure_is_from": "Alexandria"}], "energy_above_that_mixture_meV_per_atom": -8}, "structure": {"cell": {"a": 7.108}, "sites": [["Sc", "4a", 0, 0, 0], ["Mg", "4b", 0.5, 0.5, 0.5], ["Mg", "8c", 0.25, 0.25, 0.25]], "relaxed_in": "r²SCAN", "before_relaxation": {"source": "a calculated one from the Alexandria database", "space_group": "Fm-3m", "cell": {"a": 7.12}, "sites": [["Sc", "4a", 0, 0, 0], ["Mg", "4b", 0.5, 0.5, 0.5], ["Mg", "8c", 0.25, 0.25, 0.25]]}}, "notes_on_the_results": {"notes": ["Another structure of this formula, one from the Materials Project in space group P6_3/mmc, is level with the crystal, and its volume is about 2% larger.", "The relaxed crystal is itself among the listed phases, one built by analogy with a form of LuMg₃.", "No lower state came from starting with parallel or opposed spins."]}, "run_times": {"relaxation_and_ground_state": ["The learned potential PET-MAD, first guess at the structure, which DFT may not use (4 atoms): 12 s on 4 vCPUs (Intel Xeon).", "r²SCAN single point, 8 runs: from 3 s (4 atoms, 7×7×7 k-mesh, spin-polarised, light settings) to 7 s (4 atoms, 5×5×5 k-mesh, spin-polarised) on 4 vCPUs (AMD EPYC), summing to 40 s.", "r²SCAN relaxation, 2 runs (4 atoms, 4 steps): 7 s (432 k-points) and 13 s (13×13×13 k-mesh) on 4 vCPUs (AMD EPYC).", "r²SCAN single point with band energies (4 atoms, 8×8×8 k-mesh, bands at 96 k-points): 5 s on 4 vCPUs (AMD EPYC).", "Together these used 5.1 vCPU-minutes."]}}